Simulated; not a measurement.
{"formula": "Y4Cu2AuSb8", "space_group": "I-42m", "property": "orbital make-up of the electronic states", "method": {"name": "r²SCAN, with Löwdin's projections of the states", "program": "our DFT code", "known_error": "In our tests on 61 crystals, our DFT code and VASP agreed within 0.05 eV on a centre and 1 point on a share nine times in ten, but another choice of orbitals often changes a share by 10 to 60% of itself, and typically moves a centre by 0.1 eV, or by 0.3 for an early metal's d and 0.7 for a metal's p."}, "notes": ["Our DFT code projects the states on free atoms' orbitals, made orthogonal by Löwdin's method, and our own script averages over energy, so counts and shares are approximate.", "A shell's centre is the mean energy of the middle 80% of its filled states, over all its element's atoms, and its marks are the means around their 10% and 90% points. Its count includes its share of the bonds, so a formally empty shell has one too.", "Energies are from the Fermi level, and states are counted down to −12 eV, or −17 for Y 4d, Sb 5s and Sb 5p. A shell may have gaps between its marks, so its centre is a mean and needn't be a level. Weight in a distant band can pull a mark far out, and the centre too.", "Densities of states are of both spins, and are converged to about 5%, except beside narrow peaks and in dips. Those at the Fermi level are averaged over about 0.1 eV, so beside a steep edge they take in its tail.", "The rest of the states lies in shells that aren't named, such as most elements' outer s, or in no orbital, as between the atoms. Most metals' empty p shells aren't projected on, so their neighbours' counts and shares take in part of that weight.", "The d shell of Y is wide enough to take in part of the neighbours' states, so its weight in the filled states and at the Fermi level can be too high.", "These states are calculated without spin–orbit coupling, which would split Au 5d and Sb 5p."], "values": {"filled_shells": {"Y 4d": {"electrons_per_atom": 2.2, "centre_eV": -2.74, "lower_mark_eV": null, "upper_mark_eV": -0.6}, "Cu 3d": {"electrons_per_atom": 9.8, "centre_eV": -3.18, "lower_mark_eV": -3.9, "upper_mark_eV": -2.1}, "Au 5d": {"electrons_per_atom": 9.6, "centre_eV": -5.33, "lower_mark_eV": -6.1, "upper_mark_eV": -3.2}, "Sb 5s": {"electrons_per_atom": 1.6, "centre_eV": -9.52, "lower_mark_eV": -11.3, "upper_mark_eV": -4.6}, "Sb 5p": {"electrons_per_atom": 3.6, "centre_eV": -3.03, "lower_mark_eV": -6.2, "upper_mark_eV": -0.8}}, "states_at_the_fermi_level_per_eV_per_atom": 0.29, "mean_states_per_eV_per_atom_in_ranges_from_the_fermi_level": {"−1.5 to 0 eV": 0.47, "−0.3 to 0 eV": 0.36, "0 to 0.3 eV": 0.4, "0 to 1.5 eV": 0.24}, "shares_at_the_fermi_level_percent": {"Sb 5p": 61, "Y 4d": 23, "Sb 5s": 5, "Cu 3d": 4, "Au 5d": 2, "the rest": 5}, "states_at_the_fermi_level_per_eV_per_atom_of_its_element": {"Y 4d": 0.24, "Cu 3d": 0.089, "Au 5d": 0.08, "Sb 5s": 0.026, "Sb 5p": 0.33}}, "structure": {"cell": {"a": 6.107, "c": 19.701}, "sites": [["Y", "8i", 0.2413, 0.2413, 0.1243], ["Cu", "4c", 0, 0.5, 0], ["Au", "2a", 0, 0, 0], ["Sb", "4d", 0, 0.5, 0.25], ["Sb", "4e", 0, 0, 0.2505], ["Sb", "8i", 0.2339, 0.2339, 0.4226]], "relaxed_in": "r²SCAN", "starting_structure": "a calculated one, made by putting other elements into a structure from the Materials Project or the Crystallography Open Database and relaxing it with the learned potential PET-OMat"}, "ground_state": {"method": "r²SCAN", "program": "our DFT code", "energy_above_hull_meV_per_atom": 37, "magnetic_order": "none"}, "notes_on_the_results": {"notes": ["Part of Y 4d lies far down, among the s bands, which pull its lower mark down to −8.3 eV, so that isn't given as a value.", "Within 1.5 eV of the Fermi level the density of states, per eV and atom and averaged over about 0.1 eV, is highest (0.66) at the lower end of that range. Within 1.5 eV of the Fermi level it is lowest (0.13) at +0.60 eV."]}, "run_times": {"this_property": ["Our DFT code, r²SCAN single point with density of states (15 atoms, 6×6×6 k-mesh, 11×11×11 k-mesh for the density of states): 70 s on 16 vCPUs (AMD EPYC)."]}}